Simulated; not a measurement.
{"subject": "Segregation of C to the coincidence interface of Rh(111) with Ti(0001)", "series": ["Guests at the coincidence interface of Rh(111) with Ti(0001), in which the guest changes", "C at the interfaces of Rh (fcc), in which the other material or the faces that meet changes"], "method": "Plane-wave PAW r²SCAN, at a cutoff of 450 eV, with no spin–orbit coupling, zero-point energy or entropy. The periodic cell has 148 sites and one guest for every 1.00 nm² of the interface, 10.7 Å from its images. Its size is fixed, and its second interface, whose atoms are held, is 13.2 Å away across the Rh. The learned potential PET-MAD proposed forms at the interface from 72 starts. r²SCAN relaxed 7 of those forms, mostly the likeliest to be lowest. The perfect crystal, in a cell of 108 sites, was searched likewise. The starts had the guest both on sites and in holes, and an atom that it replaces goes to the perfect crystal. A guest beside a vacancy wasn't tried, and a large one may lie lower there. Nor was it tried on the sites of the Ti or inside that, where it may lie lower. Relaxations ran to 0.015 eV/Å, looser than the program's default, on 4 k-points with a Gaussian smearing of 0.25 eV. Each energy is a single point on 25 k-points, at a smearing of 0.15 eV, with a search for lower electronic states, extrapolated to no smearing. In those the program solves a few k-points and interpolates to the rest, which isn't its default, and the search's trials take a coarser mesh. The other cells' meshes are about as dense. The other methods are such single points on r²SCAN's lowest structures, scaled to their own volume of Rh: PBEsol (390 eV, lengths × 0.9943) and RPBE (390 eV, lengths × 1.0142). Neighbours are an element's atoms up to 1.25 times as far as its nearest. A Bader charge is left out where the program warned that the basins are ill-defined. A segregation energy is a form's energy less that of the guest's lowest form in the perfect crystal, so a negative one means that the interface binds it. Whether the guest would dissolve or precipitate isn't tested.", "known_errors": "In our tests on 6 cases at interfaces, twice the area moved the lowest segregation energy by 0.04 eV on average (8% of the mean size, and at most 0.11 eV), and the change in the work of separation by 0.07 eV on average (8% of the mean size, and at most 0.18 eV). Harder searches on other potentials found a form over 0.05 eV lower, in the bulk or at the interface, in none of 20 random cases, and on the faces in 4 of 20. None of those tests had a compound wire or SiO2. ", "lab_check": "Too few measurements could be compared to pass or fail our segregation energies at interfaces. Against the only one, a loosely measured enthalpy at Al's interface with Al₂O₃, r²SCAN bound the guest too weakly, by 57% of the measured size.", "clean_interface": {"method": "r²SCAN", "surface_cells_of_wire_and_partner": [16, 13], "angle_between_their_shortest_lattice_vectors_deg": 13.9, "wire_strain_percent": 0, "partner_principal_strains_percent": [1.6, 1.6], "wire_thickness_A": 13.2, "partner_thickness_A": 9.0, "wire_atoms_in_a_full_layer": 16, "wire_atoms_added_at_the_interface": 0, "wires_outer_layers": [{"atoms": 16, "spacing_from_the_partners_first_layer_A": 2.08}], "pairs_across_the_interface": {"Rh-Ti": {"shortest_A": 2.28, "within_3.62_A": {"pairs_per_nm2": 54.0, "mean_A": 2.86}}}, "work_of_separation_J_m2": 5.47, "work_of_parting_one_layer_within_the_wire_J_m2": 3.25, "found_by": "learned potentials' searches over translations and the number of the wire's atoms, with the lowest forms relaxed in r²SCAN. The orientation and termination were chosen, and the interface was kept sharp."}, "doubts": ["Some of these results are doubtful; see the notes after them."], "in_the_perfect_crystal": [{"form": "interstitial", "r²SCAN": {"nearest_site_of_the_clean_cell_A": 1.9, "guest_to_neighbours_A": {"Rh": [2.0, 2.0, 2.0, 2.0, 2.0, 2.0]}, "guest_Voronoi_volume_A3": 8.0, "largest_move_of_the_host_A": 0.1, "guest_Bader_charge_e": -0.59}}, {"form": "off its site, with one Rh site left empty 1.9 Å away", "r²SCAN": {"site_without_the_guest": {"neighbours": "12 Rh at a mean 2.69 Å", "Voronoi_volume_A3": 13.7}, "guest_off_that_site_A": 1.86, "guest_to_neighbours_A": {"Rh": [1.96, 1.96, 1.96, 1.96, 2.0]}, "guest_Voronoi_volume_A3": 10.8, "largest_move_of_the_host_A": 0.08, "guest_Bader_charge_e": -0.52, "above_the_lowest_eV": 1.32}}], "at_the_interface": [{"form": "interstitial, on the plane", "such_places_per_nm2": 1.0, "r²SCAN": {"nearest_site_of_the_clean_cell_A": 1.93, "guest_to_neighbours_A": {"Rh": [2.0, 2.0, 2.01], "Ti": [2.17, 2.17, 2.17]}, "guest_Voronoi_volume_A3": 9.9, "largest_move_of_the_host_A": 0.13, "segregation_energy_eV": -0.62}}, {"form": "interstitial, 1.2 Å from the plane, towards the Ti", "such_places_per_nm2": 3.0, "r²SCAN": {"nearest_site_of_the_clean_cell_A": 1.5, "guest_to_neighbours_A": {"Ti": [1.98, 2.01, 2.11, 2.19, 2.23], "Rh": [2.26]}, "guest_Voronoi_volume_A3": 9.7, "largest_move_of_the_host_A": 0.59, "segregation_energy_eV": -0.58}}, {"form": "interstitial, on the plane", "such_places_per_nm2": 3.0, "r²SCAN": {"nearest_site_of_the_clean_cell_A": 1.79, "guest_to_neighbours_A": {"Rh": [1.96, 2.01, 2.01], "Ti": [2.05, 2.11, 2.12]}, "guest_Voronoi_volume_A3": 8.7, "largest_move_of_the_host_A": 0.27, "segregation_energy_eV": -0.53}}, {"form": "interstitial, on the plane", "such_places_per_nm2": 3.0, "r²SCAN": {"nearest_site_of_the_clean_cell_A": 1.76, "guest_to_neighbours_A": {"Rh": [1.94, 1.95, 2.0], "Ti": [2.07, 2.09, 2.16]}, "guest_Voronoi_volume_A3": 8.5, "largest_move_of_the_host_A": 0.19, "segregation_energy_eV": -0.43}}, {"form": "interstitial, on the plane", "such_places_per_nm2": 3.0, "r²SCAN": {"nearest_site_of_the_clean_cell_A": 1.71, "guest_to_neighbours_A": {"Rh": [1.96, 2.0, 2.03], "Ti": [2.05, 2.13, 2.16]}, "guest_Voronoi_volume_A3": 9.2, "largest_move_of_the_host_A": 0.32, "segregation_energy_eV": -0.2}}, {"form": "interstitial, on the plane", "such_places_per_nm2": 3.0, "r²SCAN": {"nearest_site_of_the_clean_cell_A": 1.5, "guest_to_neighbours_A": {"Rh": [1.91, 2.0, 2.0], "Ti": [2.0, 2.16, 2.21]}, "guest_Voronoi_volume_A3": 8.7, "largest_move_of_the_host_A": 0.5, "segregation_energy_eV": -0.15}}], "lowest_form": {"segregation_energy_eV": {"r²SCAN": -0.62, "PBEsol": -0.66, "RPBE": -0.49}, "agreement": "The methods agree on the sign. In r²SCAN, PBEsol and RPBE the interface binds the guest. They span 0.17 eV, or 26% of the largest."}, "cohesion": {"method": "The cell is parted between its two materials by 13 Å of vacuum, with a dipole correction, and relaxed. The change in the work of separation is the guest's energy on the faces less that in its lowest form at the interface (Rice and Wang's measure), so a positive one strengthens it and a negative one embrittles it. This is ideal brittle parting, with no plasticity, and it matters only as far as the guest gathers there. r²SCAN relaxed 3 of the potential's forms on the faces. The two materials stay joined at the cell's second interface.", "lab_check": "This sort missed its lab check, of the sign of a guest's effect on adhesion. With the guest in the lowest form that counted on either face, r²SCAN (in some cases r²SCAN+rVV10) had the right sign in 12 of 13 cases where it lowers a measured adhesion, and in 6 of 11 where it raises one (3 of 11 before we found values on oxides' faces unsound, and stopped counting them). With the guest kept on the wire's face those were 9 of 13 and 9 of 11. Most of the measurements are loose, and a bare face can be far more reactive than a real one.", "doubts": ["Some of these results are doubtful; see the notes after them."], "with_the_guest_on_the_face_of_the_wire": {"form": "added, 1.0 Å beyond the outermost plane of the face of Rh", "r²SCAN": {"guest_to_neighbours_A": {"Rh": [1.88, 1.88, 1.88]}, "largest_move_of_the_host_A": 0.12, "guest_Bader_charge_e": -0.42, "change_in_work_function_eV": 0.12, "segregation_energy_eV": -0.77}, "change_in_work_of_separation_eV_per_guest": {"r²SCAN": -0.15, "PBEsol": 0.01, "RPBE": -0.15}, "at_this_coverage": {"r²SCAN": {"J_m2": -0.02, "percent_of_the_clean_work": -0.4}}, "agreement": "In r²SCAN and RPBE it lowers the work of this parting, which isn't the easiest. In PBEsol the value is within 0.05 eV of zero. They span 0.16 eV, or 107% of the largest."}, "with_the_guest_on_the_face_of_the_other_material": {"form": "added, 0.2 Å beyond the outermost plane of the face of Ti", "r²SCAN": {"guest_to_neighbours_A": {"Ti": [2.01, 2.01, 2.08, 2.19, 2.25]}, "largest_move_of_the_host_A": 0.63, "change_in_work_function_eV": 0.02, "segregation_energy_eV": -1.66}, "change_in_work_of_separation_eV_per_guest": {"r²SCAN": -1.04, "PBEsol": -1.05, "RPBE": -0.98}, "at_this_coverage": {"r²SCAN": {"J_m2": -0.17, "percent_of_the_clean_work": -3.0}}, "agreement": "The methods agree on the sign. In r²SCAN, PBEsol and RPBE it lowers the work of separation of the interface. They span 0.07 eV, or 7% of the largest."}, "notes_on_the_results": {"doubts": ["In r²SCAN, PBEsol and RPBE, on the faces, the cell without the guest is magnetic, and the guest can change its moments.", "The clean Rh parts more easily within itself, so this isn't where the joint would break, and its own atoms may also gain by staying on the other face."]}}, "structure": {"about": "The lowest form at the interface, relaxed in r²SCAN, in Å, from the guest outwards. The interface is normal to z.", "cell": [[10.749, 0.0, 0.0], [-5.375, 9.309, 0.0], [-5.375, 3.103, 22.149]], "atoms": "C 0.00 0.00 0.00; Rh 1.31 -0.85 -1.25; Rh -1.39 -0.71 -1.25; Rh 0.08 1.56 -1.26; Ti -0.58 1.81 1.05; Ti -1.27 -1.41 1.05; Ti 1.86 -0.40 1.05; Rh 2.76 1.48 -1.08; Rh -0.10 -3.13 -1.08; Rh -2.66 1.65 -1.08; Ti 0.00 0.00 3.32; Rh 0.00 0.00 -3.48; Ti -3.31 0.86 1.00; Ti 0.91 -3.30 1.00; Ti 2.41 2.43 1.00; Rh -1.24 3.85 -1.02; Rh -2.71 -3.00 -1.02; Rh 3.96 -0.85 -1.02; Rh 1.44 3.87 -1.06; Rh -4.07 -0.69 -1.06; Rh 2.64 -3.18 -1.06; Rh -1.31 2.34 -3.38; Rh 2.68 -0.04 -3.38; Rh -1.37 -2.31 -3.38; Rh 1.38 2.34 -3.39; Rh -2.72 0.03 -3.39; Rh 1.33 -2.37 -3.39; Ti -2.89 -0.71 3.27; Ti 0.83 2.86 3.27; Ti 2.06 -2.15 3.27; Ti -2.11 2.19 3.31; Ti -0.83 -2.93 3.31; Ti 2.96 0.74 3.31; Ti -4.13 -1.98 1.01; Ti 0.35 4.57 1.01; Ti 3.78 -2.59 1.01; Ti -2.57 3.88 1.00; Ti -2.07 -4.17 1.00; Ti 4.65 0.29 1.00; Rh -5.36 1.58 -1.06; Rh -4.07 3.88 -1.06; Rh -4.02 2.34 -3.35; Rh 4.04 2.31 -3.35; Rh -0.01 -4.66 -3.35; Rh 4.03 -2.35 -3.34; Rh -0.01 -1.57 -5.58; Rh -1.35 0.79 -5.58; Rh 1.36 0.78 -5.58; Ti -0.43 1.68 5.57; Ti -1.24 -1.22 5.57; Ti 1.67 -0.46 5.57; Ti -1.25 5.00 3.27; Ti -3.70 -3.59 3.27; Ti -4.92 1.43 3.32; Ti 4.96 -1.42 3.27; Ti -5.37 3.10 1.06; Rh 5.38 -3.10 -1.04; Rh 5.36 -0.01 -3.35; Rh 2.71 -4.67 -3.34; Rh 0.02 3.11 -5.55; Rh -2.70 -1.54 -5.55; Rh 2.69 -1.57 -5.55; Ti -3.27 0.92 5.60; Ti 2.43 2.37 5.60; Ti 0.84 -3.29 5.60; Ti -4.15 4.33 3.32; Rh -2.69 3.11 -5.55; Rh -1.35 -3.88 -5.55; Rh 4.03 0.77 -5.55; Rh -4.05 0.79 -5.56; Rh 1.34 -3.90 -5.56; Rh 2.71 3.11 -5.56; Ti 0.39 4.52 5.62; Ti -4.11 -1.92 5.62; Ti 3.72 -2.60 5.62; Ti -2.51 3.83 5.63; Rh -6.70 3.85 -1.06; Ti 0.00 0.00 7.82; Rh 6.70 -2.32 -3.34; Rh 5.39 -4.65 -3.34; Rh 5.37 -1.55 -5.54; Rh 4.04 -3.89 -5.54; Rh 0.01 1.56 -7.73; Rh 1.35 -0.79 -7.73; Rh -1.35 -0.78 -7.73; Rh -5.37 3.10 -5.55; Rh -2.69 1.57 -7.73; Rh 2.70 1.54 -7.74; Rh -0.01 -3.11 -7.74; Ti -6.17 0.26 5.63; Ti -5.37 3.10 5.65; Ti 0.75 2.83 7.90; Ti -2.83 -0.77 7.90; Ti 2.08 -2.07 7.90; Ti -2.05 2.26 7.88; Ti -0.93 -2.91 7.88; Ti 2.99 0.65 7.88; Ti -7.04 3.55 3.32; Rh 2.69 -3.11 -7.73; Rh 4.04 -0.79 -7.73; Ti -4.80 1.40 7.89; Ti -1.27 5.09 7.87; Rh 6.72 -3.87 -5.54; Rh 1.34 -5.43 -7.75; Rh 5.38 1.55 -7.75; Ti -5.70 -1.45 7.87; Rh 0.00 0.00 -9.87; Rh 8.06 -4.63 -3.34; Rh 5.38 -3.10 -7.73; Ti -4.19 4.44 7.89; Rh -0.01 1.52 9.93; Rh -1.31 -0.77 9.93; Rh 1.32 -0.75 9.93; Rh 1.31 -2.34 -9.90; Rh -2.68 0.04 -9.90; Rh 1.37 2.30 -9.91; Rh 4.03 -5.41 -7.73; Rh 2.72 -0.03 -9.90; Rh -1.34 2.37 -9.90; Rh -1.38 -2.34 -9.90; Rh 6.72 -0.77 -7.73; Rh -2.73 1.46 9.97; Rh 2.63 1.63 9.97; Rh 0.10 -3.09 9.97; Ti -7.44 5.21 5.63; Rh -1.29 3.80 9.93; Rh -2.64 -3.02 9.93; Rh 3.94 -0.78 9.93; Rh -4.13 -0.75 9.93; Rh 1.42 3.95 9.93; Rh 2.71 -3.21 9.93; Rh 4.02 -2.34 -9.93; Rh -4.03 2.35 -9.94; Rh 4.05 2.31 -9.94; Rh -0.02 -4.67 -9.94; Ti -7.13 3.46 7.89; Rh 2.67 -4.64 -9.94; Rh 5.40 0.01 -9.94; Rh -4.00 3.78 10.06; Rh -5.48 1.58 10.06; Rh 8.05 -3.11 -7.73; Rh 6.72 -5.43 -7.73; Rh 5.38 -3.10 9.91; Rh 6.71 -2.32 -9.93; Rh 5.39 -4.66 -9.93; Rh -6.64 3.95 10.06; Ti -9.15 5.66 7.87; Rh 9.40 -5.44 -7.75; Rh 8.06 -4.68 -9.94"}, "notes_on_the_results": {"doubts": ["Some forms at the interface were set aside, since their host stayed below the clean cell's energy without the guest. So that cell isn't its own lowest form."]}, "run_times": ["relaxations with the learned potential PET-MAD, which propose the guest's sites, 3 runs (108 to 148 atoms): 63 to 438 s each on 16 vCPUs (AMD EPYC, Intel Xeon).", "r²SCAN relaxation, 15 runs (108 to 149 atoms): 100 to 1,540 s each on 8 vCPUs (AMD EPYC, Intel Xeon).", "r²SCAN single point, with a search for lower electronic states, in the DFT code, 13 runs (108 to 149 atoms): 33 to 96 s each on one H200.", "PBEsol stresses of the perfect crystal, for its lattice, in the DFT code (1 atoms): 6 s on 16 vCPUs (AMD EPYC).", "PBEsol single point, with a search for lower electronic states, in the DFT code (109 atoms): 24 s on one H100.", "PBEsol single point, with a search for lower electronic states, in the DFT code, 7 runs (108 to 149 atoms): 22 to 56 s each on one H200.", "RPBE stresses of the perfect crystal, for its lattice, in the DFT code (1 atoms): 5 s on 16 vCPUs (AMD EPYC).", "RPBE single point, with a search for lower electronic states, in the DFT code, 8 runs (108 to 149 atoms): 19 to 58 s each on one H200.", "r²SCAN single point, with a search for lower electronic states, in the DFT code (148 atoms): 2,923 s on 16 vCPUs (AMD EPYC).", "r²SCAN relaxation, 5 runs (148 to 149 atoms): 29 to 55 s each on one H200."]}